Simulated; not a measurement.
{"formula": "K4BiNp3O12", "space_group": "C2/m", "property": "effective masses", "method": {"name": "r²SCAN without spin–orbit coupling or phonons, as the bare bands' conductivity masses, averaged over each edge's carriers at 300 K", "program": "The DFT code and BoltzTraP2 26.3.1"}, "notes": ["A carrier's mass is the harmonic mean over directions.", "The distance to the next band is the least at one k-point, among the states within 0.1 eV of the edge.", "The moments are held in their order, which a real crystal may have lost at 300 K. Another order, even of nearly the same energy, can halve or double a heavy mass.", "Values are capped at 50 mₑ. A heavier mass is only rough, and the interpolation's noise can make it far too light.", "The calculated cell is nearly 8 copies of a smaller one. That folds the bands, so the next band can be the same one, brought from another wavevector.", "In reality an actinide's 5f bands are much changed by spin–orbit coupling and by correlation, which are left out, so the figures for any edge that is made of them are only a rough guide.", "The remaining notes are on the crystal's structure and ground state.", "A partly filled 5f shell has several states in r²SCAN, and a calculation can end in one that is up to 0.1 eV per atom above the lowest, with another gap and another ranking of the magnetic orders. An order of the 5f electrons can distort a crystal far more here than it really does: in our tests it strained a cubic one by 3.5%.", "The ground state's moments on neptunium are the spins alone, without the orbital moments that spin–orbit coupling brings. The real moments on neptunium, and their order, may be quite different, or they may vanish.", "r²SCAN puts the filled 5f levels of neptunium too high and the empty ones too low, so the real gap may be much wider than r²SCAN's, as it was by 1.5 to 2 eV in our tests of three dioxides.", "The ground state's band edges weren't searched for again with spin–orbit coupling, so its gap with that may be too wide. The ground state's two gaps alone don't show whether spin–orbit coupling has inverted the bands.", "With spin–orbit coupling a gap in r²SCAN is usually too narrow, unless the bands are inverted, so it needn't be nearer the real one than the gap without.", "r²SCAN can choose the wrong magnetic order, or give one to a crystal that really has none."], "caution": "Some of these results are doubtful; see the notes after them.", "values": {"electron_mass_mₑ": 5.6, "electron_masses_by_direction_mₑ": {"at 2° from c": 2.8, "along b": 11, "at 2° from the normal to the bc plane": 11}, "electron_density_of_states_mass_mₑ": 5.6, "effective_density_of_conduction_states_at_300_K_per_cm3": 3.3e+20, "distance_to_the_next_conduction_band_of_its_spin_eV": 0.0, "hole_mass_mₑ": 13, "hole_masses_by_direction_mₑ": {"normal to the bc plane": 7.5, "along b": 9.9, "along c": "over 50"}, "hole_density_of_states_mass_mₑ": 8.2, "effective_density_of_valence_states_at_300_K_per_cm3": 5.9e+20, "distance_to_the_next_valence_band_of_its_spin_eV": 0.39}, "structure": {"cell": {"a": 12.136, "b": 8.611, "c": 8.581, "beta": 134.86}, "sites": [["K", "4e", 0.25, 0.25, 0], ["K", "4f", 0.25, 0.25, 0.5], ["Bi", "2a", 0, 0, 0], ["Np", "2b", 0, 0.5, 0], ["Np", "2c", 0, 0, 0.5], ["Np", "2d", 0, 0.5, 0.5], ["O", "4g", 0, 0.268, 0], ["O", "4h", 0, 0.2605, 0.5], ["O", "4i", 0.0106, 0, 0.74], ["O", "4i", 0.2588, 0, 0.7499], ["O", "4i", 0.2679, 0, 0.2771], ["O", "4i", 0.4907, 0, 0.2399]], "relaxed_in": "r²SCAN", "starting_structure": "a calculated one from the Alexandria database"}, "ground_state": {"method": "r²SCAN", "program": "dft", "energy_above_hull_meV_per_atom": 2, "magnetic_order": "antiferromagnetic", "kind_of_order_is_decided_in_this_method": false}, "notes_on_the_results": {"notes": ["Spin–orbit coupling, which is left out, takes much of r²SCAN's gap, so the real masses may be far from these, and even several times lighter.", "Holes: 7.45 mₑ normal to the bc plane, 9.91 along b and 450 along c, with a harmonic mean of 12.6. Their density-of-states mass, with all bands and valleys, is 8.24 mₑ. At the edge's own wavevector, the next band of its spin lies 0.49 eV lower. Among the states within 0.1 eV of the edge, that vertical distance falls to about 0.39 eV.", "The gap of these bands, 0.96 eV, is well under HSE06's, 2.81, so their edges may be other states than the real ones, or have other shapes.", "The remaining notes are on the crystal's structure and ground state.", "The crystal's relaxation began in space group Im-3m with 20 atoms in the primitive cell, and didn't keep that symmetry.", "The magnetic order is undecided, since the lowest states are too close to rank with confidence.", "Against the structure on which the magnetic orders were first compared, the lowest one's relaxation shifts atoms by up to 0.09 Å."], "on_the_method": {"known_error": "We have no test on magnets or on bands as narrow as its electrons' and holes', whose masses depend strongly on the functional, and whose real carriers often hop as small polarons."}}, "run_times": {"this_property": ["r²SCAN single point with band energies, 7 runs (40 atoms, 54 k-points, spin-polarised): from 65 s (bands at 46 k-points) to 11 min (bands at 160 k-points) on 16 vCPUs, summing to 50 min.", "BoltzTraP2, band interpolation and Boltzmann transport (40 atoms, 26 bands, 305 irreducible k-points): 5 s on 4 vCPUs (AMD EPYC).", "Together these used 13 vCPU-hours."]}}